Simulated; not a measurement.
{"formula": "Ni7Pd", "space_group": "P-6m2", "property": "electric field gradients and quadrupole couplings", "method": {"name": "r²SCAN", "program": "our DFT code", "known_error": "In our tests on 74 crystals, none a known magnet or with a U, 83 quadrupole couplings lay typically 10% from the measured ones, but small ones can be far off, and in four salts with nearly degenerate d orbitals Fe's Mössbauer splittings were mostly 1.6 to 3 times too large."}, "notes": ["The gradients are for atoms at rest. Vzz is the tensor's principal value of largest size. A coupling is the size of eQVzz/h, for the isotope's tabulated quadrupole moment Q (Stone, IAEA, INDC(NDS)-0833, 2021). A site's number counts its element's sites in the structure's order.", "The gradient at Pd is what is left of large parts that cancel. In our repeats of gradients over 0.3 × 10²¹ V/m² that passed our other checks, our DFT code's and VASP's sizes differed by over a quarter at 3 of 36 sites of Pd and 12 of 55 of Pt.", "The gradients are those of the magnetic state, whose order, uneven filling of the orbitals or slight distortion can give a site a gradient or an asymmetry that the structure's symmetry forbids. Where it makes a site's atoms differ, the largest is given. An NQR line leaves out the hyperfine field of that order, which would split it.", "The remaining notes are on the crystal's structure and ground state.", "r²SCAN can give a metal moments that are too large, or that the real one lacks, and can choose the wrong order."], "caution": "Some of these results are doubtful; see the notes after them.", "values": {"sites": {"Ni1": {"Vzz_1e21_V_per_m2": -0.61, "asymmetry": 0.0, "Vzz_axis": "along c", "isotope": "61Ni", "quadrupole_coupling_size_MHz": 2.37, "highest_NQR_line_MHz": 1.19}, "Ni2": {"Vzz_1e21_V_per_m2": -1.81, "asymmetry": 0.61, "Vzz_axis": "along c", "isotope": "61Ni", "quadrupole_coupling_size_MHz": 7.08, "highest_NQR_line_MHz": 3.75}, "Ni3": {"Vzz_1e21_V_per_m2": 1.2, "asymmetry": 0.02, "Vzz_axis": "at right angles to c", "isotope": "61Ni", "quadrupole_coupling_size_MHz": 4.72, "highest_NQR_line_MHz": 2.36}, "Pd": {"Vzz_1e21_V_per_m2": -0.86, "asymmetry": 0.0, "isotope": "105Pd", "quadrupole_coupling_size_MHz": 13.8, "highest_NQR_line_MHz": 4.14}}}, "structure": {"cell": {"a": 4.989, "c": 4.154}, "sites": [["Ni", "1a", 0, 0, 0], ["Ni", "3j", 0.5042, 0.4958, 0], ["Ni", "3k", 0.833, 0.167, 0.5], ["Pd", "1d", "1/3", "2/3", 0.5]], "relaxed_in": "r²SCAN", "starting_structure": "a calculated one from the Alexandria database"}, "ground_state": {"method": "r²SCAN", "program": "our DFT code", "energy_above_hull_meV_per_atom": 84, "magnetic_order": "ferromagnetic"}, "notes_on_the_results": {"notes": ["By Löwdin's projections, Ni1's d orbitals hold 8.80 electrons, and dxy + dx²−y² − (dxz + dyz)/2 − dz² is −0.02, with z along the axis of Vzz; Ni2's d orbitals hold 8.80 electrons, and dxy + dx²−y² − (dxz + dyz)/2 − dz² is −0.05, with z along the axis of Vzz; Ni3's d orbitals hold 8.80 electrons, and dxy + dx²−y² − (dxz + dyz)/2 − dz² is +0.02, with z along the axis of Vzz. These counts move charge from anions to cations, so they compare only between sites with like neighbours, and to about 0.03 electron. A positive imbalance makes Vzz more positive, but uneven p orbitals, which aren't counted, often outweigh it.", "The gradient at Ni1, Ni2 and Ni3 is less sure than the known error says. In our repeats of gradients over 0.3 × 10²¹ V/m² that passed our other checks, our DFT code's and VASP's sizes differed by over a quarter at 17 of 48 sites of Ni and 12 of 44 of Ir, against 4% of all others.", "At Pd, a coarser mesh of k-points may change the gradient by up to a quarter, or by 0.04 × 10²¹ V/m² where it is small.", "The remaining notes are on the crystal's structure and ground state.", "Another structure of this formula, one from Alexandria in space group Fm-3m, lies 43 meV per atom below the crystal."]}, "run_times": {"this_property": ["Our DFT code, r²SCAN single point with electric field gradients, 2 runs (8 atoms, spin-polarised): 64 s (2,535 k-points) and 2.8 min (5,780 k-points) on 16 vCPUs (AMD EPYC).", "Our DFT code, r²SCAN single point (8 atoms, 1,200 k-points, spin-polarised): 2.5 min on 4 vCPUs (AMD EPYC).", "Together these used 71 vCPU-minutes."]}}